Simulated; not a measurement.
{"formula": "Sr2AgSi2", "space_group": "C2/m", "property": "optical response and colour of a metal", "method": {"name": "r²SCAN", "program": "dft", "known_error": "In our tests on 21 metals, its reflectance near 633 nm missed the measured one by 4 percentage points in the median, but by 19 to 28 in copper, TiN and AuAl₂, and in an earlier test by 38 in VN."}, "notes": ["The spectrum is that of independent particles, without local fields or spin–orbit coupling. The free electrons' damping isn't calculated, but taken as 0.1 eV. The transitions between bands are smeared by 0.1 eV, and their lifetimes, which would smooth peaks and dips, are left out.", "A reflectance is a flat surface's at normal incidence, and the colour is that of its mirror reflection in daylight. They and ε are means over polarisations. The film is free-standing and has that mean ε, and the sunlight is AM1.5G. The sphere is far smaller than the wavelength, and a value for a range is a mean over photon energy. The dip is the lowest clear local minimum from 390 to 750 nm, and its place is only rough.", "r²SCAN puts the filled d bands of Ag too high, so any transitions from them begin too low, in a true metal by some tenths of an eV.", "The lowest plasmon is taken as the first energy at which ε₁ rises through zero with an ε₂ under 2, or under 5 if that zero is sharp. The strongest peak of energy loss can lie far higher. Over 8 eV ε₁ often grazes zero, so the plasmon can be many eV wide, and another zero could have counted. Its energy hasn't been tested against measurement."], "structure": {"cell": {"a": 11.484, "b": 4.547, "c": 11.274, "beta": 117.55}, "sites": [["Sr", "4i", 0.0991, 0, 0.3998], ["Sr", "4i", 0.2866, 0, 0.8441], ["Ag", "4i", 0.4332, 0, 0.1782], ["Si", "4i", 0.0409, 0, 0.9233], ["Si", "4i", 0.3963, 0, 0.3965]], "relaxed_in": "r²SCAN", "starting_structure": "a calculated one from the Alexandria database"}, "values": {"unscreened_plasma_energy_of_free_electrons_eV": 2.45, "least_unscreened_plasma_energy_over_polarisations_eV": 1.66, "polarisation_of_plasmon_and_onset": "in the direction in which the crystal conducts best", "lowest_plasmon_eV": 12.45, "interband_onset_eV": null, "reflectance_percent": {"450 nm": 38, "550 nm": 38, "633 nm": 38, "650 nm": 39}, "permittivity_at_633_nm": {"ε1": 5.4, "ε2": 11}, "dip_in_reflectance": {"wavelength_nm": 580, "reflectance_percent": 36}, "interband_ε2": {"0.5 eV": 11, "0.75 eV": 6.8, "1 eV": 15, "1.25 eV": 13, "1.5 eV": 12, "2 eV": 10, "3 eV": 12, "5 eV": 6.1}, "colour_CIELAB": {"L*": 68, "a*": -2, "b*": -1, "C*": 2}, "sunlight_absorbed_by_an_opaque_piece_percent": 59, "daylight_through_a_10_nm_film_percent": 36, "width_of_hyperbolic_range_eV": 0.07, "absorption_of_a_small_sphere_in_water_um2_per_um3": {"400 to 700 nm": 15, "700 to 1350 nm": 7.0}, "mean_interband_ε2_from_800_to_2500_nm": 11}, "ground_state": {"method": "r²SCAN", "program": "dft", "energy_above_hull_meV_per_atom": 37, "magnetic_order": "none"}, "notes_on_the_results": {"notes": ["The free electrons' plasma energy is 2.45 eV (3.2 along b, 2.3 at 19° from a and 1.7 at 46° from c). The plasmon is given for light polarised in the direction in which the crystal conducts best. That polarisation's ε₁ first rises through zero at 0.82 eV, but with an ε₂ of 9.2 that is too damped to count as a plasmon. The lowest zero that is sharp, or has little loss, is the plasmon at 12.45 eV.", "Up to 8 eV, the mean ε₂ of the transitions between bands has a local peak of 15 at 1.1 eV. For light polarised in the direction in which the crystal conducts best, the ε₂ of the transitions between bands is already over 1 at 0.3 eV, the lowest energy that is looked at, so no onset is given. A clear window, in which it stays under 1 just above the plasmon, is looked for only where the plasmon lies under 5 eV.", "At 633 nm, depending on the polarisation, the reflectance runs from 36 to 40%, a contrast of 3 points by the unrounded values.", "The absorption of a small sphere of it in water has no strong, clear peak between 0.5 and 5 eV, but rises to 76 μm² per μm³ by 5 eV. The sphere's plasmon needs ε₁ near −3.5 and a small ε₂.", "From 0.63 eV to 0.70 eV the crystal is hyperbolic: ε₁ is negative for one polarisation and positive for another, and in both larger in size than ε₂. The loss matters least at 0.67 eV, where ε is −11 + 9.0i along b and 11 + 8.4i at 52° from c. Its lower end is set by the positive ε₁, and just beyond it ε is 9.2 + 9.6i at 52° from c. Its upper end is set by the negative ε₁, and just beyond it ε is −7.8 + 8.4i along b."]}, "run_times": {"this_property": ["r²SCAN single point with independent-particle optics (10 atoms, 240 k-points, 120-point k-mesh for the optics, 140 bands, k·p interpolation between the k-points): 33 s on 16 vCPUs (AMD EPYC)."]}}